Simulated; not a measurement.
{"formula": "CaNi2In", "space_group": "Pmma", "property": "relaxed structure and formation energy", "method": {"name": "r²SCAN", "program": "dft", "known_error": "On alloys and other crystals with few anions or none in our tests, it missed measured formation enthalpies by 0.05 eV per atom and volumes by 1.5% on average. Its competing phases and elements may have used one too. Put on one zero, their energies agreed within 0.13 meV per atom in nine of ten, but about one magnetic run in fifty ended in another state."}, "notes": ["A learned potential took the relaxation's first steps, and DFT finished it. No distortion of lower symmetry was looked for, except any that an order of spins or orbitals brings, so the crystal may be unstable against one.", "The hull is built from a list of measured and predicted phases of these elements, in the same method. Most of those were relaxed by a learned potential and then loosely by DFT, which in a few left the potential's cell as it was.", "In our tests the cohesive energies of 22 transition metals missed by 0.4 eV per atom on average, and a compound carries its elements' errors in proportion.", "The states at the Fermi level are averaged over about 0.1 eV.", "A label such as Ni1 counts that element's sites, in the structure's order.", "The formation energy is relative to fcc Ca, ferromagnetic fcc Ni and tetragonal In.", "Our list of phases has no other structure of this formula, so none was compared."], "structure": {"cell": {"a": 5.054, "b": 4.01, "c": 7.077}, "sites": [["Ca", "2e", 0.25, 0, 0.2877], ["Ni", "2b", 0, 0.5, 0], ["Ni", "2e", 0.25, 0, 0.906], ["In", "2f", 0.25, 0.5, 0.6647]], "relaxed_in": "r²SCAN", "before_relaxation": {"source": "a calculated one, made by putting other elements into a structure from the Materials Project or the Crystallography Open Database and relaxing it with the learned potential PET-OMat", "space_group": "Pmma", "cell": {"a": 5.112, "b": 4.065, "c": 7.071}, "sites": [["Ca", "2e", 0.25, 0, 0.2852], ["Ni", "2b", 0, 0.5, 0], ["Ni", "2e", 0.25, 0, 0.9014], ["In", "2f", 0.25, 0.5, 0.6618]]}}, "values": {"formation_energy_eV_per_atom": -0.286, "energy_above_hull_meV_per_atom": 7, "cohesive_energy_eV_per_atom": 3.73, "band_gap_eV": 0.0, "states_at_fermi_level_per_eV_per_atom": 0.68, "unenhanced_sommerfeld_coefficient_mJ_per_K2_per_mol_of_atoms": 1.61, "density_g_per_cm3": 6.31, "volume_Å3_per_atom": 17.93, "magnetic_order": "none", "dimensions_of_bonding": 3, "is_polar": false, "nearest_neighbours_Å": {"Ni–Ni": 2.46, "Ni–In": 2.63, "Ca–Ni": 2.7}, "neighbours": {"Ca": "7 Ni (1 at 2.70, 2 at 2.88 and 4 at 3.12 Å) and 6 In (4 at 3.24 and 2 at 3.34 Å)", "Ni1": "6 Ni (4 at 2.46 and 2 at 2.53 Å), 2 In at 2.69 Å and 4 Ca at 3.12 Å [icosahedron]", "Ni2": "6 Ni (4 at 2.46 and 2 at 2.86 Å), 2 In at 2.63 Å and 3 Ca (1 at 2.70 and 2 at 2.88 Å)", "In": "4 Ni (2 at 2.63 and 2 at 2.69 Å) and 6 Ca (4 at 3.24 and 2 at 3.34 Å)"}, "shortest_distances_of_other_pairs_Å": {"In–In": 3.44, "Ca–Ca": 3.93}, "lowest_mixture_of_other_formulas": [{"formula": "CaIn", "space_group": "I4/mmm", "share_of_atoms": 0.5, "formation_energy_eV_per_atom": -0.586, "structure_is_from": "the Materials Project"}, {"formula": "Ni", "share_of_atoms": 0.5}], "energy_above_that_mixture_meV_per_atom": 7}, "notes_on_the_results": {"notes": ["The relaxed crystal is itself among the listed phases, one from OQMD.", "No lower state came from starting with parallel or opposed spins."]}, "run_times": {"relaxation_and_ground_state": ["The learned potential PET-OMat, first guess at the structure, which DFT may not use (8 atoms): 10 s on 4 vCPUs (AMD EPYC).", "r²SCAN single point, 10 runs (8 atoms): from 11 s (224 k-points, light settings) to 58 s (224 k-points, spin-polarised, light settings) on 4 vCPUs (AMD EPYC), summing to 4.1 min.", "r²SCAN single point, 2 runs (16 atoms, spin-polarised, light settings): 12 s (112 k-points) and 12 s (120 k-points) on 16 vCPUs (AMD EPYC).", "r²SCAN relaxation, 2 runs (8 atoms): 10 s (280 k-points, 5 steps) and 14 s (630 k-points, 4 steps) on 16 vCPUs (AMD EPYC).", "r²SCAN single point with band energies (8 atoms, 300 k-points, bands at 266 k-points): 11 s on 16 vCPUs (AMD EPYC).", "Together these used 33 vCPU-minutes."]}}